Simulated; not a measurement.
{"material": "Nb₃Os on 6H-SiC(000-1)", "family": "contacts to silicon carbide", "design": {"semiconductor": "6H-SiC", "face": "(000-1)", "contact": "Nb3Os"}, "name": "Nb₃Os on 6H-SiC(000-1)", "semiconductor": "6H-SiC", "semiconductor_face": "(000-1)", "contact": "Nb3Os", "contact_structure": "relaxed from COD 1523064", "contact_space_group": "Pm-3n", "spin": "none, so any magnetic order is left out", "terminating_element": null, "segregated_element": null, "method": "Periodic cells of alternating semiconductor and contact, each with two interfaces and its own orientation of the contact, which takes the strain. The learned potential PET-MAD chose each cell's endings and arrangement. Our DFT code then relaxed all but the semiconductor's middle in r²SCAN (PAW, 480 eV). A barrier joins r²SCAN's Fermi level to the bulk's HSE06 band edges through the electrostatic potential in that middle, with spin–orbit coupling in the valence edge. It is the named face's, and the interface energy is the mean of that face's and the opposite one's. The interface energy is against the bulk semiconductor and the strained contact, whose strain energy is the learned potential's, at the chemical potentials given, which are in the middle of any range that is left free, and against the pure element for any added atoms. That with no reservoir has each cell at the potentials that favour it least, of those that the two crystals allow. A relaxation has settled once its forces are under 0.12 eV/Å and the next step promises under 0.03 eV, or once they are under 0.35 eV/Å and two steps have gained under 0.03 eV.", "check_against_measurements": {"summary": "This method failed its comparison with measurements on such contacts. Against 8 published barriers of cleanly laid or reacted contacts on bare 6H-SiC, it was 0.39 eV off (root mean square), and 0.18 eV too high on average. Seven more, on oxygen-covered 3C-SiC, were 0.71 eV too low. Over all 15, the difference between two contacts was 0.51 eV off, which is worse than the 0.41 eV of predicting none, and had the right sign in only 12 of 23 pairs that differ by 0.2 eV or more. Most compounds, and interface energies, are unchecked. The calculated gaps are 0.11 to 0.14 eV under the measured ones in Hara's thesis (Kyoto University). So these values are this method's, and aren't known to be a real contact's.", "properties": {}}, "notes": ["with one cell, the barrier is that of the arrangement found, and another search could give a different one", "on this polar face the barrier is rough, as the potential's slope in the semiconductor's middle is followed in a straight line to the face", "every interface is clean and at 0 K; the search lets the outer 3 to 4 Å of each crystal mix, which for a reactive metal can take up most or all of the contact, as that may be only 11 Å thick", "the search is short and can miss the lowest arrangement, and the barriers have no image lowering or band bending", "the k-mesh is shifted to leave out the zone's centre, so states at a band's very edge aren't sampled; a negative barrier means that the Fermi level lies in the band, and its size is rough", "VASP supplied the band edges' small steps from the k-mesh to the true extrema, and the spin–orbit shift", "the search could add or remove outer atoms, so the element that meets the contact needn't be the one that usually ends this face"], "electron_barrier_eV": 0.76, "hole_barrier_eV": 2.15, "hse06_band_gap_eV": 2.91, "interface_energy_J_per_m2": 1.71, "interface_energy_with_no_reservoir_J_per_m2": 2.13, "values_are": "means over the cells", "cells_without_a_result": 0, "barrier_standard_error_eV": 0.27, "barrier_standard_error_is": "from the 0.27 eV by which such a contact's cells usually scatter", "chemical_potentials_against_the_elements_eV": {"Si": -0.36, "C": -0.36, "Nb": -0.2, "Os": -0.61}, "cells": [{"contact_face": "(210)", "contact_strains_percent": [6.9, 3.5], "area_angstrom2": 65.6, "formula": "C65Nb36Os11Si73", "electron_barrier_eV": 0.76, "hole_barrier_eV": 2.15, "interface_energy_J_per_m2": 1.71, "rough_electron_barrier_at_the_opposite_face_eV": 0.94, "k_mesh": [6, 2, 1], "largest_force_eV_per_angstrom": 0.074, "relaxation_settled": true, "thickest_mixed_layer_angstrom": 0.0, "contact_atoms": 47, "contact_atoms_over_3.6_angstrom_from_the_semiconductors": 29, "structure_from_the_learned_potential": {"lattice_angstrom": [[4.615, 2.664, 0.0], [-6.153, 10.658, 0.0], [-1.409, 1.094, 35.272]], "species": ["Nb", "Os", "Nb", "Nb", "Nb", "Nb", "Os", "Nb", "Nb", "Nb", "Nb", "Nb", "Os", "Nb", "C", "Si", "Si", "Si", "Si", "Si", "Si", "Si", "Si", "C", "C", "C", "C", "C", "C", "C", "C", "Si", "Si", "Si", "Si", "Si", "Si", "Si", "Si", "C", "C", "C", "C", "C", "C", "C", "C", "Si", "Si", "Si", "Si", "Si", "Si", "Si", "Si", "C", "C", "C", "C", "C", "C", "C", "C", "Si", "Si", "Si", "Si", "Si", "Si", "Si", "Si", "C", "C", "C", "C", "C", "C", "C", "C", "Si", "Si", "Si", "Si", "Si", "Si", "Si", "Si", "C", "C", "C", "C", "C", "C", "C", "C", "Si", "Si", "Si", "Si", "Si", "Si", "Si", "Si", "C", "C", "C", "C", "C", "C", "C", "C", "Si", "Si", "Si", "Si", "Si", "Si", "Si", "Si", "C", "C", "C", "C", "C", "C", "C", "C", "Si", "Si", "Si", "Si", "Si", "Si", "Si", "Si", "C", "C", "C", "C", "C", "C", "C", "C", "Si", "Si", "Si", "Si", "Si", "Si", "Si", "Si", "Si", "Nb", "Os", "Nb", "Nb", "Nb", "Nb", "Nb", "Os", "Nb", "Nb", "Nb", "Nb", "Nb", "Os", "Nb", "Os", "Nb", "Nb", "Os", "Nb", "Nb", "Nb", "Nb", "Os", "Nb", "Nb", "Os", "Nb", "Nb", "Nb", "Nb", "Os", "Nb"], "cartesian_positions_angstrom": [[-2.334, 4.252, -14.822], [-4.375, 10.134, -14.71], [-0.081, 5.608, -14.751], [0.186, 2.238, -14.737], [-2.728, 7.484, -14.653], [-1.383, 10.434, -14.208], [2.309, 4.036, -13.68], [-0.059, 8.33, -13.063], [4.314, 2.57, -12.718], [-4.136, 11.81, -12.568], [-3.363, 8.817, -12.487], [-0.132, 3.497, -12.432], [-1.688, 6.159, -12.492], [1.482, 6.117, -12.259], [-1.516, 9.979, -12.226], [-3.083, 7.032, -10.444], [1.557, 4.383, -10.389], [0.026, 1.737, -10.41], [-1.512, 9.841, -10.4], [-0.107, 7.104, -10.399], [-4.636, 9.831, -10.392], [-1.558, 4.464, -10.368], [-2.994, 12.479, -10.305], [-3.065, 8.879, -9.852], [-0.014, 3.536, -9.79], [1.49, 6.212, -9.798], [-0.03, 8.876, -9.779], [1.589, 0.928, -9.747], [-1.579, 6.207, -9.703], [3.101, 3.578, -9.713], [-1.498, 11.569, -9.687], [-3.078, 8.876, -7.914], [1.52, 6.214, -7.892], [-0.004, 3.547, -7.884], [-0.008, 8.877, -7.876], [-4.594, 11.56, -7.856], [3.088, 3.567, -7.842], [-1.555, 6.214, -7.835], [-1.52, 11.556, -7.829], [-0.006, 5.323, -7.261], [-1.548, 7.997, -7.259], [1.522, 7.984, -7.254], [-1.547, 2.681, -7.257], [-3.067, 10.649, -7.258], [1.539, 2.676, -7.249], [-4.598, 7.988, -7.253], [0.015, 0.015, -7.235], [-4.605, 7.992, -5.35], [-3.073, 10.653, -5.352], [-3.084, 5.324, -5.35], [-1.541, 7.998, -5.352], [-1.54, 2.672, -5.351], [0.001, 5.326, -5.352], [0.007, 0.006, -5.341], [1.539, 2.669, -5.347], [-1.534, 11.545, -4.727], [1.546, 0.891, -4.721], [-0.001, 8.881, -4.724], [-3.074, 8.882, -4.719], [1.535, 6.216, -4.722], [-1.541, 6.216, -4.731], [3.077, 3.558, -4.724], [-0.001, 3.554, -4.722], [-1.538, 11.546, -2.831], [1.538, 0.888, -2.831], [0.0, 8.882, -2.831], [-3.077, 8.882, -2.831], [1.538, 6.217, -2.831], [-1.538, 6.217, -2.831], [3.077, 3.553, -2.831], [0.0, 3.553, -2.831], [-3.077, 12.434, -2.204], [0.0, 1.776, -2.204], [-1.538, 9.77, -2.204], [-4.615, 9.77, -2.204], [0.0, 7.105, -2.204], [-3.077, 7.105, -2.204], [1.538, 4.441, -2.204], [-1.538, 4.441, -2.204], [-3.077, 12.434, -0.317], [0.0, 1.776, -0.317], [-1.538, 9.77, -0.317], [-4.615, 9.77, -0.317], [0.0, 7.105, -0.317], [-3.077, 7.105, -0.317], [1.538, 4.441, -0.317], [-1.538, 4.441, -0.317], [-4.615, 7.993, 0.307], [-3.077, 10.658, 0.307], [-3.077, 5.329, 0.307], [-1.538, 7.993, 0.307], [-1.538, 2.664, 0.307], [0.0, 5.329, 0.307], [0.0, 0.0, 0.307], [1.538, 2.664, 0.307], [-4.615, 7.993, 2.2], [-3.077, 10.658, 2.2], [-3.077, 5.329, 2.2], [-1.538, 7.993, 2.2], [-1.538, 2.664, 2.2], [0.0, 5.329, 2.2], [0.0, 0.0, 2.2], [1.538, 2.664, 2.2], [-3.077, 12.434, 2.831], [0.0, 1.776, 2.831], [-1.538, 9.77, 2.831], [-4.615, 9.77, 2.831], [0.0, 7.105, 2.831], [-3.077, 7.105, 2.831], [1.538, 4.441, 2.831], [-1.538, 4.441, 2.831], [-3.067, 12.436, 4.707], [0.009, 1.784, 4.701], [-1.545, 9.766, 4.726], [-4.617, 9.765, 4.711], [-0.0, 7.098, 4.724], [-3.092, 7.103, 4.711], [1.544, 4.444, 4.72], [-1.539, 4.431, 4.717], [-1.538, 11.548, 5.366], [1.544, 0.89, 5.312], [-0.009, 8.873, 5.37], [-3.087, 8.875, 5.354], [1.546, 6.213, 5.388], [-1.557, 6.209, 5.32], [3.094, 3.561, 5.329], [0.008, 3.552, 5.357], [-4.594, 11.553, 7.172], [-1.584, 6.208, 7.181], [3.12, 3.566, 7.197], [0.029, 3.555, 7.247], [-3.099, 8.873, 7.246], [-0.036, 8.859, 7.263], [-1.547, 11.55, 7.263], [1.54, 6.206, 7.299], [1.601, 2.68, 7.807], [-0.043, 5.336, 7.825], [-3.096, 10.647, 7.836], [-1.586, 7.959, 7.843], [0.031, 0.033, 7.855], [-0.018, 10.642, 7.884], [-1.49, 2.647, 7.907], [1.502, 7.983, 7.904], [1.947, 2.4, 9.633], [-0.488, 5.57, 9.628], [-3.276, 10.837, 9.726], [-1.593, 7.701, 9.74], [-0.104, 10.607, 9.75], [0.202, 0.285, 9.744], [-1.19, 2.496, 9.78], [-2.968, 5.411, 9.82], [1.158, 4.919, 11.015], [-1.753, 9.643, 11.432], [-3.268, 7.087, 11.499], [-1.575, 4.166, 11.641], [-4.854, 9.64, 11.664], [3.205, 3.453, 11.794], [0.796, 2.27, 11.898], [-0.214, 7.25, 12.106], [-2.902, 11.573, 12.913], [0.92, 5.128, 13.484], [-2.31, 5.46, 13.837], [-0.365, 9.994, 13.925], [-2.702, 8.657, 13.926], [-5.416, 10.64, 13.993], [-0.84, 2.693, 14.01], [2.084, 2.995, 14.612], [-0.327, 7.266, 14.928], [-2.8, 11.464, 15.542], [0.063, 1.172, 16.122], [-4.494, 9.106, 16.128], [-0.286, 4.464, 16.163], [2.033, 5.816, 16.154], [-2.923, 6.394, 16.111], [-1.564, 9.387, 16.725], [2.083, 2.975, 17.261], [-0.348, 7.272, 17.706], [-3.599, 7.606, 18.298], [-2.034, 4.884, 18.332], [-3.979, 10.843, 18.328], [-1.658, 12.181, 18.336], [-0.538, 2.13, 18.408], [0.821, 5.152, 18.929], [-1.548, 9.423, 19.483], [2.04, 2.946, 19.927]]}, "structure_relaxed_in_r2scan": {"lattice_angstrom": [[4.615, 2.664, 0.0], [-6.153, 10.658, 0.0], [-1.529, 1.204, 35.299]], "species": ["Nb", "Os", "Nb", "Nb", "Nb", "Nb", "Os", "Nb", "Nb", "Nb", "Nb", "Nb", "Os", "Nb", "C", "Si", "Si", "Si", "Si", "Si", "Si", "Si", "Si", "C", "C", "C", "C", "C", "C", "C", "C", "Si", "Si", "Si", "Si", "Si", "Si", "Si", "Si", "C", "C", "C", "C", "C", "C", "C", "C", "Si", "Si", "Si", "Si", "Si", "Si", "Si", "Si", "C", "C", "C", "C", "C", "C", "C", "C", "Si", "Si", "Si", "Si", "Si", "Si", "Si", "Si", "C", "C", "C", "C", "C", "C", "C", "C", "Si", "Si", "Si", "Si", "Si", "Si", "Si", "Si", "C", "C", "C", "C", "C", "C", "C", "C", "Si", "Si", "Si", "Si", "Si", "Si", "Si", "Si", "C", "C", "C", "C", "C", "C", "C", "C", "Si", "Si", "Si", "Si", "Si", "Si", "Si", "Si", "C", "C", "C", "C", "C", "C", "C", "C", "Si", "Si", "Si", "Si", "Si", "Si", "Si", "Si", "C", "C", "C", "C", "C", "C", "C", "C", "Si", "Si", "Si", "Si", "Si", "Si", "Si", "Si", "Si", "Nb", "Os", "Nb", "Nb", "Nb", "Nb", "Nb", "Os", "Nb", "Nb", "Nb", "Nb", "Nb", "Os", "Nb", "Os", "Nb", "Nb", "Os", "Nb", "Nb", "Nb", "Nb", "Os", "Nb", "Nb", "Os", "Nb", "Nb", "Nb", "Nb", "Os", "Nb"], "cartesian_positions_angstrom": [[-2.294, 4.283, -14.813], [-4.308, 10.139, -14.778], [-0.02, 5.595, -14.772], [0.26, 2.264, -14.764], [-2.724, 7.514, -14.715], [-1.367, 10.4, -14.267], [2.331, 4.052, -13.7], [-0.064, 8.328, -13.136], [4.322, 2.516, -12.788], [-4.126, 11.794, -12.699], [-3.257, 8.752, -12.504], [-0.124, 3.494, -12.434], [-1.726, 6.075, -12.568], [1.453, 6.126, -12.259], [-1.466, 10.026, -12.228], [-3.065, 7.003, -10.459], [1.574, 4.371, -10.388], [0.02, 1.698, -10.437], [-1.493, 9.854, -10.398], [-0.113, 7.121, -10.416], [-4.635, 9.84, -10.418], [-1.55, 4.484, -10.395], [-2.995, 12.472, -10.36], [-3.057, 8.874, -9.875], [-0.011, 3.52, -9.81], [1.498, 6.212, -9.814], [-0.019, 8.884, -9.76], [1.584, 0.918, -9.725], [-1.565, 6.21, -9.677], [3.097, 3.56, -9.698], [-1.496, 11.571, -9.684], [-3.075, 8.873, -7.924], [1.523, 6.212, -7.903], [-0.007, 3.538, -7.897], [-0.003, 8.879, -7.874], [-4.596, 11.557, -7.854], [3.085, 3.559, -7.843], [-1.551, 6.21, -7.826], [-1.518, 11.558, -7.838], [-0.002, 5.315, -7.258], [-1.545, 7.997, -7.251], [1.524, 7.979, -7.244], [-1.548, 2.676, -7.252], [-3.063, 10.647, -7.254], [1.536, 2.673, -7.239], [-4.596, 7.991, -7.247], [0.013, 0.013, -7.222], [-4.604, 7.994, -5.353], [-3.072, 10.65, -5.354], [-3.085, 5.322, -5.35], [-1.543, 7.998, -5.354], [-1.542, 2.67, -5.355], [0.002, 5.323, -5.357], [0.006, 0.005, -5.341], [1.535, 2.668, -5.349], [-1.534, 11.544, -4.722], [1.546, 0.891, -4.716], [-0.002, 8.882, -4.719], [-3.074, 8.881, -4.713], [1.535, 6.214, -4.717], [-1.54, 6.214, -4.727], [3.077, 3.555, -4.718], [-0.004, 3.552, -4.717], [-1.538, 11.546, -2.831], [1.538, 0.888, -2.831], [0.0, 8.882, -2.831], [-3.077, 8.882, -2.831], [1.538, 6.217, -2.831], [-1.538, 6.217, -2.831], [3.077, 3.553, -2.831], [0.0, 3.553, -2.831], [-3.077, 12.434, -2.204], [0.0, 1.776, -2.204], [-1.538, 9.77, -2.204], [-4.615, 9.77, -2.204], [0.0, 7.105, -2.204], [-3.077, 7.105, -2.204], [1.538, 4.441, -2.204], [-1.538, 4.441, -2.204], [-3.077, 12.434, -0.317], [0.0, 1.776, -0.317], [-1.538, 9.77, -0.317], [-4.615, 9.77, -0.317], [0.0, 7.105, -0.317], [-3.077, 7.105, -0.317], [1.538, 4.441, -0.317], [-1.538, 4.441, -0.317], [-4.615, 7.993, 0.307], [-3.077, 10.658, 0.307], [-3.077, 5.329, 0.307], [-1.538, 7.993, 0.307], [-1.538, 2.664, 0.307], [0.0, 5.329, 0.307], [0.0, 0.0, 0.307], [1.538, 2.664, 0.307], [-4.615, 7.993, 2.2], [-3.077, 10.658, 2.2], [-3.077, 5.329, 2.2], [-1.538, 7.993, 2.2], [-1.538, 2.664, 2.2], [0.0, 5.329, 2.2], [0.0, 0.0, 2.2], [1.538, 2.664, 2.2], [-3.077, 12.434, 2.831], [0.0, 1.776, 2.831], [-1.538, 9.77, 2.831], [-4.615, 9.77, 2.831], [0.0, 7.105, 2.831], [-3.077, 7.105, 2.831], [1.538, 4.441, 2.831], [-1.538, 4.441, 2.831], [-3.066, 12.44, 4.711], [0.009, 1.786, 4.706], [-1.545, 9.769, 4.728], [-4.616, 9.768, 4.715], [0.001, 7.101, 4.726], [-3.091, 7.108, 4.713], [1.544, 4.445, 4.724], [-1.537, 4.432, 4.718], [-1.536, 11.55, 5.365], [1.546, 0.893, 5.314], [-0.008, 8.876, 5.361], [-3.087, 8.879, 5.357], [1.548, 6.214, 5.382], [-1.556, 6.211, 5.314], [3.094, 3.562, 5.33], [0.008, 3.554, 5.36], [-4.588, 11.56, 7.179], [-1.582, 6.218, 7.174], [3.119, 3.57, 7.206], [0.023, 3.562, 7.258], [-3.094, 8.884, 7.257], [-0.031, 8.87, 7.256], [-1.538, 11.554, 7.266], [1.543, 6.212, 7.294], [1.596, 2.686, 7.811], [-0.044, 5.348, 7.82], [-3.088, 10.666, 7.848], [-1.578, 7.964, 7.837], [0.038, 0.039, 7.855], [-0.012, 10.644, 7.891], [-1.495, 2.648, 7.911], [1.508, 7.991, 7.898], [1.931, 2.396, 9.628], [-0.461, 5.617, 9.626], [-3.291, 10.836, 9.757], [-1.577, 7.755, 9.736], [-0.129, 10.573, 9.768], [0.183, 0.224, 9.742], [-1.257, 2.5, 9.798], [-2.967, 5.42, 9.798], [1.134, 4.897, 11.034], [-1.751, 9.607, 11.471], [-3.246, 7.042, 11.511], [-1.62, 4.233, 11.607], [-4.873, 9.595, 11.643], [3.17, 3.383, 11.733], [0.746, 2.194, 11.852], [-0.256, 7.241, 12.157], [-2.905, 11.555, 12.921], [0.909, 5.125, 13.479], [-2.322, 5.438, 13.834], [-0.385, 9.969, 13.9], [-2.731, 8.647, 13.911], [-5.404, 10.654, 13.959], [-0.837, 2.724, 13.963], [2.092, 3.007, 14.572], [-0.348, 7.268, 14.946], [-2.82, 11.51, 15.539], [0.022, 1.226, 16.098], [-4.524, 9.143, 16.106], [-0.311, 4.521, 16.158], [1.998, 5.867, 16.16], [-2.962, 6.442, 16.1], [-1.612, 9.43, 16.686], [2.045, 3.056, 17.224], [-0.403, 7.335, 17.736], [-3.662, 7.668, 18.304], [-2.097, 4.959, 18.324], [-4.03, 10.927, 18.295], [-1.718, 12.256, 18.296], [-0.578, 2.222, 18.375], [0.774, 5.235, 18.928], [-1.617, 9.493, 19.437], [2.033, 3.063, 19.927]]}}], "notes_on_the_results": {"notes": ["the search could add or remove atoms at the chemical potentials given, as if from a reservoir, and the interface energy includes what that gained; had the two crystals been their only source, with pure elements left over, the same cells would give 2.13 J/m², or less if those elements reacted in turn"]}, "run_times": ["structure search with the learned potential PET-MAD (185 atoms): 1,193 s on 16 vCPUs (AMD EPYC).", "r²SCAN relaxation in our DFT code (185 atoms): 392 s on 16 vCPUs (AMD EPYC).", "r²SCAN single point in our DFT code (185 atoms): 504 s on 16 vCPUs (AMD EPYC)."]}